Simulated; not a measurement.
{"formula": "W", "space_group": "Im-3m", "property": "sound speeds, the Debye temperature, and rough estimates of the thermal conductivity", "method": {"name": "Christoffel's equation for sound, starting from the crystal as relaxed in rev-vdW-DF2", "program": "VASP 6.6.1", "run_in": "rev-vdW-DF2", "by_quantity": ["Debye temperature, longitudinal speed of sound, transverse speed of sound: rev-vdW-DF2, from the elastic constants"], "in_general": "The elastic constants, from strained cells in the ground state's own method, give the speeds and the Debye temperature. Cahill's model gives the conductivity of a glass, and Slack's formula a rough one for the crystal, with no scattering calculated and the anharmonicity guessed from Poisson's ratio. In our test on 51 measured crystals, with r²SCAN's elastic constants, Slack's was typically off by a factor of 2.6, either way. The ground state's own program gives the stresses. Our own scripts fit the elastic constants to them, and apply the published formulas."}, "structure": {"cell": {"a": 3.168}, "sites": [["W", "2a", 0, 0, 0]], "relaxed_in": "rev-vdW-DF2", "starting_structure": "a measured one from the Crystallography Open Database"}, "values": {"longitudinal_sound_speed_of_a_polycrystal_in_km/s": 5.21, "shear_sound_speed_of_a_polycrystal_in_km/s": 2.82, "Debye_mean_of_the_sound_speeds_in_km/s": 3.15, "highest_sound_speed_in_any_direction_in_km/s": 5.28, "lowest_sound_speed_in_any_direction_in_km/s": 2.76, "acoustic_impedance_of_a_polycrystal_in_MRayl": 100.0, "Debye_temperature_from_the_elastic_constants_in_K": 373, "least_lattice_thermal_conductivity_at_300_K_by_Cahill's_model_in_W/(m_K)": 0.86, "lattice_thermal_conductivity_at_300_K_by_Slack's_formula_in_W/(m_K)": null}, "notes_on_the_results": {"notes": ["Sound, from the elastic constants by VASP's rev-vdW-DF2: in a polycrystal 5.21 km/s lengthwise and 2.82 in shear, from a bulk modulus of 316 GPa, a shear modulus of 153 GPa and a density of 19.21 g/cm³. Its acoustic impedance is 100.0 MRayl.", "The three waves' speeds in km/s are 5.28, 2.76 and 2.76 along a. Over all directions they range from 2.76 to 5.28.", "Debye temperature: 373 K, from a mean speed of 3.15 km/s, which is over the single crystal's directions and weights the slowest waves most.", "Cahill's model gives 0.86 W/(m K) at 300 K for the conductivity that its lattice would have as a glass, which is roughly the least that it could have.", "In rev-vdW-DF2 it is a metal, whose electrons carry and scatter heat, so Slack's estimate is left out."]}, "run_times": {"this_calculation": ["The learned potential PET-OMat, finite-difference Hessian to precondition DFT's relaxation, 2 runs (1 atom): 1 s each on 4 vCPUs (AMD EPYC).", "VASP, rev-vdW-DF2 relaxation in a fixed cell for the elastic constants, 2 runs (1 atom, 30×30×30 k-mesh, 1 step): 69 to 70 s each on 16 vCPUs (Intel Xeon).", "Together these used 37 vCPU-minutes."]}}